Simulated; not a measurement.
{"formula": "AgHg3Cl8", "space_group": "P-1", "property": "refractive index and optical absorption", "method": {"name": "r²SCAN+rVV10 by independent particles, moved to HSE06's gap, without excitons, local fields, phonons or spin–orbit coupling", "program": "dft", "known_error": "We have no test on magnets, and in our tests on 54 other crystals with direct gaps over 1.2 eV, it missed the refractive index measured below the gap by 3% on average."}, "notes": ["The onsets share the error of HSE06's gap. We have no test on such magnets, and in our tests on 44 magnetic insulators of 3d metals HSE06 missed the measured gap by 0.7 eV on average.", "The remaining notes are on the crystal's structure and ground state.", "Without a U, the gap in r²SCAN+rVV10 of a compound with moments on an open d shell can be several times too narrow.", "r²SCAN+rVV10 can choose the wrong magnetic order, or give one to a crystal that really has none."], "caution": "Some of these results are doubtful; see the notes after them.", "values": {"refractive_index_at_long_wavelengths": 2.1, "electronic_permittivity": 4.39, "refractive_index_at_589_nm": 2.17, "refractive_index_at_589_nm_by_polarisation": {"nearly perpendicular to the ab plane": 1.98, "at 28° from a": 2.18, "at 34° from b": 2.35}, "birefringence_at_long_wavelengths": 0.381, "birefringence_at_589_nm": 0.366, "abbe_number": null, "onset_of_direct_absorption_at_1_per_μm_eV": 1.69, "onset_above_band_gap_eV": 0.05, "onset_of_direct_absorption_at_10_per_μm_eV": 1.69, "direct_absorption_at_589_nm_per_μm": 2.8, "efficiency_of_an_ideal_solar_cell_0.5_μm_thick_by_direct_absorption_percent": 22.2}, "structure": {"cell": {"a": 7.09, "b": 7.588, "c": 7.389, "alpha": 119.84, "beta": 109.33, "gamma": 95.06}, "sites": [["Ag", "1a", 0, 0, 0], ["Hg", "1c", 0, 0.5, 0], ["Hg", "1f", 0.5, 0, 0.5], ["Hg", "1h", 0.5, 0.5, 0.5], ["Cl", "2i", 0.2434, 0.785, -0.0073], ["Cl", "2i", 0.2337, 0.2498, -0.0152], ["Cl", "2i", 0.2297, 0.7737, 0.4856], ["Cl", "2i", 0.2542, 0.2894, 0.5213]], "relaxed_in": "r²SCAN+rVV10", "starting_structure": "a calculated one from the Alexandria database"}, "ground_state": {"method": "r²SCAN+rVV10", "program": "dft", "energy_above_hull_meV_per_atom": 18, "magnetic_order": "antiferromagnetic"}, "notes_on_the_results": {"notes": ["Every transition is moved up by 0.98 eV, which makes the least direct gap 1.69 eV, as in HSE06. The band gap in HSE06 is 1.64 eV, and without phonons nothing is absorbed between the two.", "The transition across r²SCAN+rVV10's least direct gap is forbidden or nearly so: its Kane energy 2|p|²/m is under 0.01 eV. No transition at that point up to 3.0 eV higher has a mean Kane energy of 1 eV. But absorption is strong just above that gap, so the transition across the least direct gap doesn't describe the edge.", "Some polarisation reaches 1 per μm at 1.69 eV, and at 2.11 eV all of them do, a spread of 0.42 eV. The first polarisation lies at 33° from a and the last at 56° from c, 85° apart. In between, the strongest absorption falls back to 0.00 per μm, at 1.93 eV.", "Up to 9 eV, the mean ε₂, smoothed by 0.1 eV, has peaks of 0.87 at 2.3 eV, 1.9 at 3.6 eV, 3.9 at 6.0 eV and 4.0 at 8.0 eV.", "Light of 589 nm lies above the direct gap, so the index there is the real part of a complex one, which we haven't tested and which can change fast with the wavelength. The mean index rises by 0.2391 from 656 to 486 nm, for an Abbe number of 4.9, which doesn't count, since the crystal absorbs at or near those wavelengths.", "Sunlight (AM1.5G) offers 24.4 mA/cm² above the band gap of 1.64 eV, of which a film 500 nm thick on a mirror, with no reflection at its front, absorbs 18.1 by direct transitions. With only the radiative loss of a perfect absorber with that gap, a film's efficiency would be 22.2%. That is as uncertain as the absorption near the edge.", "The shift exceeds the gap that it corrects, so the strength of the absorption near the edge is uncertain. Where that absorption is strong, the index is uncertain too, even at long wavelengths. In a magnet one shift for all transitions is crude, and those within an ion's own shell, which colour many such crystals, are missing. Local fields would lower the index and the absorption most for light polarised perpendicular to its layers. In our tests on four layered semiconductors, that index less the one within the layers was 0.2 to 0.6 too high, so a large birefringence may be half the real one, and a small one many times too small or of the wrong sign. If p, d or f levels of Hg form a band edge, spin–orbit coupling mixes them, which can brighten a weak or forbidden transition, though not one that parity forbids, and can shrink the spread between polarisations."]}, "run_times": {"this_property": ["HSE06 single point with band energies (24 atoms, 12 k-points, bands at 9 k-points, spin-polarised): 2.4 min on 32 vCPUs (Intel Xeon).", "r²SCAN+rVV10 single point with independent-particle optics (24 atoms, 75 k-points, 247 bands, k·p interpolation between the k-points, spin-polarised): 79 s on 16 vCPUs (AMD EPYC).", "r²SCAN+rVV10 single point with independent-particle optics (24 atoms, 75 k-points, 1 k-point for the optics, 36 empty bands, spin-polarised): 49 s on 16 vCPUs (AMD EPYC).", "Together these used 1.9 vCPU-hours."]}}